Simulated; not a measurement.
{"formula": "BiB3O6", "space_group": "P2_1/c", "property": "point defect", "of": {"defect": "interstitial Bi"}, "method": {"name": "r²SCAN supercell at one k-point, searched from several starting structures in PBEsol, corrected for its size, and set against HSE06's band edges", "program": "VASP 6.6.1, with our DFT code for the band edges and the permittivity, and pydefect 0.10.1 for the correction"}, "notes": ["Charges from +5 to +1 were calculated, in a supercell of 120 atoms whose images lie 8.5 Å apart. There, at one mean-value k-point, away from Γ, VASP relaxed 19 defect structures with PBEsol, and then, with r²SCAN, the best at each charge that the defect held. A relaxation stops, often at its first step in the second functional, once it is predicted to gain under 4 meV more in the first or 8 meV in the second, and that gain is counted. One that runs out of steps may have up to 50 meV left. The size correction (after Kumagai and Oba) uses a static permittivity of 11 to 26 by axis.", "The band edges are HSE06's, by our DFT code, 4.9 eV apart. Aligned by the mean electrostatic potential, HSE06's valence-band top lies 0.72 eV below r²SCAN's, and its conduction-band bottom 0.23 eV above r²SCAN's, whose gap is 3.98 eV with the supercell's settings. These values leave out spin–orbit coupling, which narrows the ground state's gap by 0.54 eV. Unless it is said below, a deep level stays put while those edges move, so its depth changes by that edge's shift.", "Each charge's spin was chosen at a k-point that splits degenerate levels, and in PBEsol unless another came close there, so a higher one may be the true one. Only its likeliest places were calculated, so a lower one may have been missed. Only the nearest neighbours are listed, so longer bonds may be left out.", "The remaining notes are on the crystal's structure and ground state.", "With spin–orbit coupling a gap in r²SCAN is usually too narrow, so it needn't be nearer the real one than the gap without."], "caution": "Some of these results are doubtful; see the notes after them.", "structure": {"cell": {"a": 4.263, "b": 11.713, "c": 7.278, "beta": 91.02}, "sites": [["Bi", "4e", 0.1609, 0.1149, 0.3695], ["B", "4e", 0.2, 0.0926, 0.8687], ["B", "4e", 0.3105, 0.6253, 0.4348], ["B", "4e", 0.319, 0.6614, 0.7941], ["O", "4e", 0.1481, 0.6266, 0.6173], ["O", "4e", 0.1929, 0.5296, 0.3215], ["O", "4e", 0.2117, 0.7223, 0.3246], ["O", "4e", 0.2288, 0.5795, 0.9389], ["O", "4e", 0.3441, 0.1581, 0.7258], ["O", "4e", 0.3559, 0.1162, 0.0411]], "relaxed_in": "r²SCAN", "starting_structure": "a calculated one from the Materials Project"}, "values": {"stable_charges": null, "transition_levels": null, "formation_energy_with_fermi_level_at_valence_band_top_eV": null, "formation_energy_with_fermi_level_in_mid_gap_eV": null}, "ground_state": {"method": "r²SCAN", "program": "our DFT code", "energy_above_hull_meV_per_atom": 0, "magnetic_order": "none"}, "notes_on_the_results": {"notes": ["The defect's levels aren't settled, since at a charge of +5 a run didn't finish or didn't settle.", "The study goes on without counting those runs of the defect, so none of the numbers below is settled. As the Fermi level rises through the gap, the defect's charge goes from +3 to +1, then 0. (+3/+1) lies 2.61 eV above the valence-band top and 2.32 eV below the conduction-band bottom. It takes more than one electron at once (negative U), and there the charge +2 lies 0.32 eV higher. (+1/0) isn't settled: at a charge of 0, its electron might trap itself in so polar a crystal, and no distortion that would trap it was calculated. It isn't known whether the defect can turn negative.", "At a charge of +3, it has 5 O at 2.16 to 2.52 Å and 1 B at 2.56 Å, and one Bi atom has moved 1.2 Å away from it. At a charge of +1, it has 5 O at 2.20 to 2.61 Å, and 2 O atoms have moved 0.8 to 0.9 Å away from it.", "Formation energy, not settled: 4.90 eV with the Fermi level in mid-gap (−2.50 eV at the valence-band top and 7.54 eV or less at the conduction-band bottom), under the conditions of growth that favour the defect most, with a chemical potential, counted from the element at 0 K, of 0.00 eV for Bi, in equilibrium with elemental Bi. Under the conditions that favour it least, it costs 2.30 eV more. Where the energy is below zero, the defect would form until it had moved the Fermi level.", "At a charge of +2 the defect can capture an electron from the conduction-band bottom, which frees 2.64 eV. Its luminescence isn't settled, since its levels aren't, so these numbers are only for information. The atoms then move, by 9.5 amu^½ Å in mass-weighted distance, and give 0.81 eV to phonons, so the emission peaks at 1.83 eV. Of that relaxation, 0.31 eV is the correction for the cell's size, mostly for the ions' polarisation beyond it. The motion and its forces are only those within the cell. By the forces that set off that motion, the phonons' mean energy is 62 meV, and so the Huang–Rhys factor is 13. That makes the band 0.53 eV wide at half its height in the cold, and 0.58 eV at 300 K. The two states' parabolas cross 1.0 eV up, which is the classical barrier to capture without light. Any error in HSE06's gap passes into these energies. This capture is at the level (+2/+1), 2.30 eV above the valence-band top and 2.64 eV below the conduction-band bottom. That isn't among the levels above, since the state at a charge of +2 misses being stable by 0.32 eV where it comes nearest. In that state, with one unpaired electron and 53% of the atoms' spin on two Bi, it has 5 O at 2.15 to 2.52 Å, and one Bi atom has moved 0.9 Å away from it.", "At a charge of +5 at least one starting structure didn't settle, or rearranged the whole cell, and is left out.", "These further numbers aren't settled. With a calculated band mass of 2.9 free-electron masses, a hydrogen-like model would bind the electron at a charge of 0 by roughly 0.12 eV.", "Another form of this crystal is 4 meV per atom lower, so this one may be unstable to a distortion that this supercell can't hold.", "The remaining notes are on the crystal's structure and ground state.", "Without spin–orbit coupling, a wide gap in r²SCAN of an oxide of Bi is typically within about 10% of the measured edge of absorption."], "on_the_method": {"known_error": "This sort of defect wasn't checked systematically, but donors' levels deeper than 0.1 eV were 0.4 eV from measured ones on average, and anion vacancies' 0.6 eV; formation energies were 0.5 eV off for Schottky and Frenkel pairs, nearly all in halides, and a like calculation of neutral oxygen vacancies was 0.8 eV off."}}, "run_times": {"this_property": ["Our DFT code, r²SCAN single point (40 atoms, 24 k-points): 19 s on 4 vCPUs (AMD EPYC).", "Our DFT code, HSE06 single point with band energies (40 atoms, 20 k-points, bands at 4 k-points): 2.9 min on 16 vCPUs (AMD EPYC).", "Our DFT code, r²SCAN single point with band energies (40 atoms, 56 k-points, bands at 4 k-points): 15 s on 16 vCPUs (AMD EPYC).", "Our DFT code, r²SCAN DFPT Γ-point phonons, permittivity and Born charges with their ground state (40 atoms, 24 k-points, further k-points of its own for the field's response): 87 s on 16 vCPUs (AMD EPYC).", "pydefect, finite-size charge corrections, 27 runs: 2 to 3 s each on 4 vCPUs, summing to 65 s.", "Its runs, timed or not, include those on the perfect crystal, and any on an element, but not those behind its hull of competing phases."]}}